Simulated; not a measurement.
{"formula": "HfTiO4", "space_group": "P2/c", "property": "lattice thermal conductivity", "of": {"temperature_K": 600}, "method": {"name": "the phonons' Boltzmann equation with three-phonon, four-phonon and isotope scattering, and wave-like tunnelling between branches, on forces from r²SCAN", "program": "The DFT code, phono3py 4.13 and FourPhonon 1.3, with our own scripts for the force constants", "known_error": "In our test of r²SCAN near 300 K on 7 crystals with such strongly damped phonons, it was typically a factor of 1.4 from the measured value, and mostly too low."}, "notes": ["The crystal is taken as perfectly ordered, and any mixing of its elements on one kind of site, as in a solid solution, would usually lower the conductivity, and greatly if their masses differ widely.", "The conductivity is a mean over directions, for the perfect lattice as it is at 0 K, whether or not that survives to this temperature.", "The force constants were fitted to the forces in 118 randomly displaced supercells, with Born charges found by perturbation theory with r²SCAN.", "The strongest bonds set the cubic forces' share, which says little of a loosely held atom.", "The carriers' medians are weighted by the heat that each mode carries, and that of the free path needn't be the product of the other two. These medians follow whichever modes still carry the heat, so more scattering can raise them.", "Branches are counted from the lowest at each wavevector.", "The phonons' mesh has 729 wavevectors, and a listed mode's share of the heat is that of all its equivalent wavevectors together. The modes nearest Γ also stand for the longer waves that the mesh misses, so their shares, and those of the lowest frequencies, depend on the mesh.", "Tunnelling between branches is in the conductivity, and is left out of the shares of the heat and of the medians. Tunnelling isn't calculated again for any figure in grains, with one isotope or without four-phonon scattering.", "The grains' walls are taken to scatter every phonon.", "Wavevectors q are in the reciprocal axes of the conventional cell.", "The values leave out spin–orbit coupling.", "The remaining notes are on the crystal's structure and ground state.", "In a wide-gap oxide of Ti, V, Nb, Ta, Mo or W, the gap in r²SCAN is typically 0 to 15% below the measured edge of absorption, by our tests."], "caution": "Some of these results are doubtful; see the notes after them.", "values": {"conductivity_W_per_m_K": 2.9, "conductivity_by_axis_W_per_m_K": {"a": 3.0, "b": 2.3, "c": 3.4}, "principal_conductivities_W_per_m_K": [2.3, 2.9, 3.6], "isotopically_pure_conductivity_W_per_m_K": 2.9, "conductivity_in_100_nm_grains_W_per_m_K": 2.6, "lattice_thermal_diffusivity_mm2_per_s": 0.81, "isochoric_heat_capacity_MJ_per_m3_K": 3.62, "heat_carriers": {"median_free_path_nm": 4.2, "median_speed_km_per_s": 3.0, "median_lifetime_ps": 1.6, "percent_of_heat_capacity_that_carries_half_the_heat": 1.5}, "frequency_below_which_heat_is_carried_cm-1": {"50%": 84, "90%": 491}, "percent_of_heat_by_frequency_cm-1": {"0 to 100": 55, "100 to 200": 13, "200 to 300": 11, "300 to 400": 6, "400 to 500": 5, "500 to 600": 4, "600 to 700": 3, "over 700": 3}, "percent_of_heat_by_branch": {"1": 15, "2": 24, "3": 21, "4": 2, "5": 2, "6": 3, "7 to 36": 33}, "modes_that_carry_the_most_heat": [{"branch": 3, "at": "q = (1/9, 0, 0)", "equivalent_wavevectors": 2, "frequency_cm-1": 59, "speed_km_per_s": 7.5, "lifetime_ps": 13, "percent_of_heat": 5.8}, {"branch": 3, "at": "q = (0, 0, 1/9)", "equivalent_wavevectors": 2, "frequency_cm-1": 56, "speed_km_per_s": 7.2, "lifetime_ps": 10, "percent_of_heat": 4.3}, {"branch": 2, "at": "q = (1/9, 0, 1/9)", "equivalent_wavevectors": 2, "frequency_cm-1": 48, "speed_km_per_s": 3.9, "lifetime_ps": 18, "percent_of_heat": 1.8}, {"branch": 2, "at": "q = (0, 1/9, 0)", "equivalent_wavevectors": 2, "frequency_cm-1": 25, "speed_km_per_s": 3.4, "lifetime_ps": 19, "percent_of_heat": 1.7}, {"branch": 3, "at": "q = (1/9, 0, −1/9)", "equivalent_wavevectors": 2, "frequency_cm-1": 68, "speed_km_per_s": 6.3, "lifetime_ps": 5.4, "percent_of_heat": 1.6}, {"branch": 3, "at": "q = (1/9, 1/9, 0)", "equivalent_wavevectors": 4, "frequency_cm-1": 67, "speed_km_per_s": 6.3, "lifetime_ps": 2.7, "percent_of_heat": 1.5}, {"branch": 2, "at": "q = (1/9, 1/9, 1/9)", "equivalent_wavevectors": 4, "frequency_cm-1": 53, "speed_km_per_s": 3.7, "lifetime_ps": 9.4, "percent_of_heat": 1.5}, {"branch": 2, "at": "q = (0, 0, 1/9)", "equivalent_wavevectors": 2, "frequency_cm-1": 24, "speed_km_per_s": 3.3, "lifetime_ps": 17, "percent_of_heat": 1.4}], "heat_capacity_weighted_anharmonic_linewidth_percent_of_frequency": 6.1, "cubic_forces_at_classical_thermal_displacements_percent_of_harmonic": 18, "four_phonon_percent_of_heat_carrying_phonons_scattering": 11, "tunnelling_percent_of_conductivity": 28}, "structure": {"cell": {"a": 4.884, "b": 5.163, "c": 5.021, "beta": 97}, "sites": [["Hf", "2e", 0, 0.2369, 0.25], ["Ti", "2f", 0.5, 0.6971, 0.25], ["O", "4g", 0.2377, 0.0764, 0.5902], ["O", "4g", 0.2544, 0.4355, 0.9944]], "relaxed_in": "r²SCAN", "starting_structure": "a calculated one from the Alexandria database"}, "ground_state": {"method": "r²SCAN", "program": "dft", "energy_above_hull_meV_per_atom": 17, "magnetic_order": "none"}, "notes_on_the_results": {"notes": ["The direction of the lowest principal value lies along b.", "The conductivity would be 10% higher without four-phonon scattering, and 1% lower in the relaxation-time approximation.", "Our own correction for the longest sound waves, which phono3py's mesh samples poorly, gives 9% of the conductivity.", "At 600 K its phonons are strongly damped. Heat then also shifts their frequencies, which is left out, and can change the value by a third or more.", "A separate calculation of its harmonic spectrum, by frozen waves, found no imaginary mode at its own wavevectors."]}, "run_times": {"this_property": ["Drawing of randomly displaced supercells: 2 s on 4 vCPUs (Intel Xeon).", "r²SCAN single point, 48 runs: from 10 s (60 atoms, 2×2×2 k-mesh) to 23 s (60 atoms, 16 k-points) on 16 vCPUs (AMD EPYC), summing to 11 min.", "r²SCAN single point, 74 runs: from 8 s (36 atoms, 2×2×2 k-mesh) to 32 s (60 atoms, 6 k-points) on 4 vCPUs (AMD EPYC), summing to 25 min.", "r²SCAN DFPT permittivity and Born charges with their ground state (12 atoms, 90 k-points, 90-point k-mesh for the density and further k-points of its own for the field's response): 8 s on 16 vCPUs (AMD EPYC).", "phono3py and FourPhonon, phonon Boltzmann transport with three-phonon scattering and randomly sampled four-phonon processes, after a fit of force constants to given forces (12 atoms, 729 three-phonon q-points): 6.7 min on 16 vCPUs (AMD EPYC).", "Together these used 6.3 vCPU-hours."]}}